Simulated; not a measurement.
{"formula": "LiTl3Cl6", "space_group": "P2_1/c", "property": "effective masses", "method": {"name": "r²SCAN+rVV10 without spin–orbit coupling or phonons, as the bare bands' conductivity masses, averaged over each edge's carriers at 300 K", "program": "The DFT code and BoltzTraP2 26.3.1", "known_error": "In our tests against HSE06 with spin–orbit coupling, r²SCAN's mean masses were 8% off for the electrons of 12 semiconductors and 13% off for the holes of nine, which were mostly too light."}, "notes": ["A carrier's mass is the harmonic mean over directions.", "The distance to the next band is the least at one k-point, among the states within 0.1 eV of the edge.", "Coordinates of k are in the reciprocal axes of the conventional cell.", "The remaining notes are on the crystal's structure and ground state.", "The gap of a halide in r²SCAN+rVV10 is typically 25 to 35% too narrow, by our tests."], "structure": {"cell": {"a": 7.032, "b": 7.143, "c": 12.373, "beta": 124.38}, "sites": [["Li", "2a", 0, 0, 0], ["Tl", "2d", 0.5, 0, 0.5], ["Tl", "4e", 0.237, 0.0501, 0.7493], ["Cl", "4e", 0.1732, 0.2087, 0.471], ["Cl", "4e", 0.2659, 0.7026, 0.4738], ["Cl", "4e", 0.3057, -0.0009, 0.2485]], "relaxed_in": "r²SCAN+rVV10", "starting_structure": "a calculated one from the Alexandria database"}, "values": {"electron_mass_mₑ": 1.0, "electron_masses_by_direction_mₑ": {"at 11° from the normal to the ab plane": 0.94, "along b": 0.96, "at 11° from a": 1.2}, "electron_density_of_states_mass_mₑ": 0.99, "effective_density_of_conduction_states_at_300_K_per_cm3": 2.5e+19, "conduction_bottom_at": "Γ", "distance_to_the_next_conduction_band_eV": 0.6, "hole_mass_mₑ": 1.8, "hole_masses_by_direction_mₑ": {"at 2° from the normal to the ab plane": 1.3, "along b": 1.6, "at 2° from a": 4.3}, "hole_density_of_states_mass_mₑ": 4.0, "effective_density_of_valence_states_at_300_K_per_cm3": 2e+20, "valence_top_at": "near k = (0.15, 0.39, −0.14)", "distance_to_the_next_valence_band_eV": 0.0}, "ground_state": {"method": "r²SCAN+rVV10", "program": "dft", "energy_above_hull_meV_per_atom": 4, "magnetic_order": "none"}, "run_times": {"this_property": ["r²SCAN+rVV10 single point with band energies, 6 runs (20 atoms, 24 k-points): from 16 s (bands at 33 k-points) to 47 s (bands at 320 k-points) on 16 vCPUs (Intel Xeon), summing to 3.2 min.", "r²SCAN+rVV10 single point with band energies (20 atoms, 24 k-points, bands at 1 k-point): 17 s on 4 vCPUs (Intel Xeon).", "BoltzTraP2, band interpolation and Boltzmann transport (20 atoms, 6 bands, 675 irreducible k-points): 13 s on 4 vCPUs (Intel Xeon).", "Together these used 54 vCPU-minutes."]}}